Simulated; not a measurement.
{"formula": "NaCa2Si3O8(OH)", "space_group": "P-1", "property": "point defect", "of": {"defect": "H vacancy"}, "method": {"name": "DD-RSH-CAM supercell at one k-point, with the atoms held where r²SCAN left them after a search in PBEsol, and corrected for its size", "program": "VASP 6.6.1, with our DFT code for the band gap and the permittivities, and pydefect 0.10.1 for the correction"}, "notes": ["Charges from +1 to −1 were calculated, in a supercell of 96 atoms whose images lie 10.0 Å apart. There, at one mean-value k-point, away from Γ, VASP relaxed seven defect structures with PBEsol, and then, with r²SCAN, the best at each charge that the defect held. A relaxation stops, often at its first step in the second functional, once it is predicted to gain under 4 meV more in the first or 8 meV in the second, and that gain is counted. One that runs out of steps may have up to 50 meV left. The size correction (after Kumagai and Oba) uses a static permittivity of 5.9 to 8.0 by axis.", "The remaining notes are on the crystal's structure and ground state.", "The gap in r²SCAN is typically 20 to 30% too narrow, by our tests."], "caution": "Some of these results are doubtful; see the notes after them.", "values": {"host_band_gap_eV": 9.27, "stable_charges": [1, 0, -1], "transition_levels": [{"charges": "+1/0", "above_valence_band_eV": 2.26, "below_conduction_band_eV": 7.01}, {"charges": "0/-1", "above_valence_band_eV": 3.25, "below_conduction_band_eV": 6.02}]}, "structure": {"cell": {"a": 7.027, "b": 7.033, "c": 7.971, "alpha": 102.44, "beta": 95.27, "gamma": 90.71}, "sites": [["Na", "2i", 0.1579, 0.2444, 0.4459], ["Ca", "2i", 0.3572, 0.9049, 0.1441], ["Ca", "2i", 0.3588, 0.4159, 0.1528], ["H", "2i", 0.032, 0.1354, 0.1639], ["Si", "2i", 0.1536, 0.5466, 0.784], ["Si", "2i", 0.1637, 0.0989, 0.7797], ["Si", "2i", 0.3552, 0.7645, 0.5486], ["O", "2i", 0.0405, 0.9946, 0.1858], ["O", "2i", 0.0431, 0.3464, 0.1808], ["O", "2i", 0.1137, 0.3085, 0.7346], ["O", "2i", 0.2256, 0.5895, 0.6022], ["O", "2i", 0.2263, 0.9644, 0.5986], ["O", "2i", 0.3224, 0.6038, 0.9388], ["O", "2i", 0.3267, 0.1125, 0.936], ["O", "2i", 0.3746, 0.7132, 0.3458], ["O", "2i", 0.4461, 0.2028, 0.3296]], "relaxed_in": "r²SCAN", "starting_structure": "a measured one from the Crystallography Open Database"}, "ground_state": {"method": "r²SCAN", "program": "our DFT code", "energy_above_hull_meV_per_atom": 0, "magnetic_order": "none"}, "notes_on_the_results": {"notes": ["VASP then ran DD-RSH-CAM on three of the defect's structures and on the perfect cell, with the atoms held. Those are the states that were stable in r²SCAN or might become so, and the hybrid hasn't tested any other charge. The valence-band top is the perfect cell's highest level, moved by r²SCAN's step from its k-point to the true top, and the gap of 9.3 eV is DD-RSH-CAM's by our DFT code. DD-RSH-CAM's share of exact exchange falls from 100% at short range to 38% at long range, which is the inverse of the crystal's electronic permittivity, and is half way between at 0.3 Å.", "As the Fermi level rises through the gap, the defect's charge goes from +1 to 0, then −1. (+1/0) lies 2.26 eV above the valence-band top and 7.01 eV below the conduction-band bottom. (0/−1) lies 3.25 eV above the valence-band top and 6.02 eV below the conduction-band bottom.", "Counting from the valence-band top, the study from r²SCAN's energies, in HSE06's gap of 6.8 eV, has (+1/0) at 0.51 eV; (0/−1) at 1.85 eV. That puts (+1/0) 6.25 eV and (0/−1) 4.90 eV below HSE06's conduction-band bottom.", "At a charge of −1, its nearest O (at first 1.04 Å away) moves about 0.15 Å outwards. At a charge of 0, with one unpaired electron and 93% of the atoms' spin on two O, its nearest O (at first 1.04 Å away) moves by under 0.05 Å on average. At a charge of +1, its nearest O (at first 1.04 Å away) moves about 0.4 Å inwards, and two O have formed a bond of 1.54 Å.", "At a charge of +1, DD-RSH-CAM leaves a force of 1.9 eV/Å, net of any in the perfect cell, on an atom, so that state might gain up to some tenths of an eV by relaxing.", "In the study in r²SCAN, the last hole at a charge of +1 is bound hardly more deeply, if at all, than one that traps itself in the perfect crystal, which gains 1.15 eV with its self-interaction avoided. So it may belong or pass to the host, and that charge may not be stable. In our tests on nine oxides of Zn, Cd or main-group metals, DD-RSH-CAM's gap was always wider than the measured one, by 0.7 eV on average. So this gap may be too wide, and levels may lie nearer one edge or both than is given."], "on_the_method": {"known_error": "This sort of defect wasn't checked systematically, but donors' levels deeper than 0.1 eV were 0.4 eV from measured ones on average, and anion vacancies' 0.2 eV."}}, "run_times": {"this_property": ["Our DFT code, r²SCAN DFPT permittivity and Born charges with their ground state (32 atoms, 24 k-points, further k-points of its own for the field's response): 27 s on 16 vCPUs (AMD EPYC).", "Our DFT code, RPA@r²SCAN dielectric matrix at one q-point with its ground state (32 atoms, 2 k-points, 1,597 empty bands, 150 eV screening cutoff): 48 s on 16 vCPUs (AMD EPYC).", "Our DFT code, DD-RSH-CAM single point (32 atoms, 18 k-points): 2.2 min on 16 vCPUs (AMD EPYC).", "Our DFT code, DD-RSH-CAM's screened stand-in single point with band energies (32 atoms, 18 k-points, bands at 3 k-points): 2.8 min on 16 vCPUs (AMD EPYC).", "Our DFT code, r²SCAN single point (32 atoms, 24 k-points): 13 s on 4 vCPUs (Intel Xeon 6975P-C).", "Our DFT code, HSE06 single point with band energies (32 atoms, 18 k-points, bands at 3 k-points): 2.7 min on 16 vCPUs (AMD EPYC).", "Our DFT code, r²SCAN single point with band energies (32 atoms, 48 k-points, bands at 4 k-points): 10 s on 16 vCPUs (AMD EPYC).", "Our DFT code, r²SCAN DFPT Γ-point phonons, permittivity and Born charges with their ground state (32 atoms, 24 k-points, further k-points of its own for the field's response): 69 s on 16 vCPUs (AMD EPYC).", "pydefect, finite-size charge corrections, 8 runs: 3 s each on 4 vCPUs (AMD EPYC), summing to 24 s.", "Its runs, timed or not, include those on the perfect crystal, and the semilocal search for the defect's structures."]}}